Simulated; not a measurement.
{"formula": "MnInF3", "space_group": "P-1", "property": "orbital make-up of the electronic states", "method": {"name": "r²SCAN+U+rVV10 (U = 1.7 eV on Mn), with Löwdin's projections of the states", "program": "our DFT code", "known_error": "In our tests on eleven compounds of Cr to Ni, VASP's U, which acts on other orbitals than our DFT code's, gave the d states 1 to 9 points more of the valence edge, in one made the lowest empty state another band's, and moved the d states' centre up by up to 0.4 eV and the anion's p down by up to 0.6 in the five where those were compared, while another choice of orbitals often changes a share by 10 to 60% of itself."}, "notes": ["Our DFT code projects the states on free atoms' orbitals, made orthogonal by Löwdin's method, and our own script averages over energy, so counts and shares are approximate.", "A shell's centre is the mean energy of the middle 80% of its filled states, over all its element's atoms, and its marks are the means around their 10% and 90% points. Its count includes its share of the bonds, so a formally empty shell has one too.", "What a shell has below the lowest energy that is counted, as in the 2s bands of N, O and F, is left out, so its count can be short.", "Energies are from the valence-band top, and states are counted down to −12 eV, or −17 for In 5s. A shell may have gaps between its marks, so its centre is a mean and needn't be a level. Weight in a distant band can pull a mark far out, and the centre too.", "The U lowers the filled states of the shell that it acts on and raises the empty ones, so these figures depend on its size.", "The shares of the highest filled and the lowest empty state are means over any states that are degenerate with them. Those within 0.3 eV can differ, since a flatter band nearby can outweigh that state.", "The rest of the states lies in shells that aren't named, such as most elements' outer s, or in no orbital, as between the atoms. Most metals' empty p shells aren't projected on, so their neighbours' counts and shares take in part of that weight.", "These states are calculated without spin–orbit coupling, which would split In 5p.", "The remaining notes are on the crystal's structure and ground state.", "In our tests on five chlorides and bromides, the gap in r²SCAN with a U was up to 1.5 eV too narrow. We have tested no fluoride, whose gap may be several eV too narrow.", "r²SCAN+U+rVV10 can choose the wrong magnetic order, or give one to a crystal that really has none."], "caution": "The crystal's structure or ground state is in some doubt; see the notes after the results.", "structure": {"cell": {"a": 4.272, "b": 5.878, "c": 6.909, "alpha": 98.72, "beta": 92.99, "gamma": 109.55}, "sites": [["Mn", "2i", 0.1203, 0.2687, 0.4209], ["In", "2i", 0.3852, 0.7628, 0.1047], ["F", "2i", 0.0489, 0.893, 0.3295], ["F", "2i", 0.0711, 0.3636, 0.146], ["F", "2i", 0.3416, 0.6496, 0.554]], "relaxed_in": "r²SCAN+U+rVV10 (U = 1.7 eV on Mn)", "starting_structure": "a calculated one from the Alexandria database"}, "values": {"filled_shells": {"Mn 3d": {"electrons_per_atom": 5.1, "centre_eV": -3.36, "lower_mark_eV": -6.5, "upper_mark_eV": -1.9}, "In 5s": {"electrons_per_atom": 1.6, "centre_eV": -2.73, "lower_mark_eV": -7.2, "upper_mark_eV": -0.3}, "In 5p": {"electrons_per_atom": 0.7, "centre_eV": -4.17, "lower_mark_eV": -6.9, "upper_mark_eV": -0.7}, "F 2p": {"electrons_per_atom": 5.7, "centre_eV": -5.8, "lower_mark_eV": -7.1, "upper_mark_eV": -3.9}}, "shares_within_0.3_eV_of_the_valence_band_top_percent": {"In 5s": 71, "F 2p": 17, "In 5p": 9, "Mn 3d": 2, "the rest": 2}, "shares_within_0.3_eV_of_the_conduction_band_bottom_percent": {"In 5p": 72, "F 2p": 6, "In 5s": 2, "Mn 3d": 1, "the rest": 19}, "shares_of_the_highest_filled_state_percent": {"In 5s": 76, "F 2p": 16, "In 5p": 5, "Mn 3d": 2, "the rest": 1}, "shares_of_the_lowest_empty_state_percent": {"In 5p": 73, "F 2p": 5, "Mn 3d": 1, "the rest": 20}}, "ground_state": {"method": "r²SCAN+U+rVV10", "program": "our DFT code", "energy_above_hull_meV_per_atom": 88, "magnetic_order": "antiferromagnetic"}, "notes_on_the_results": {"notes": ["The remaining notes are on the crystal's structure and ground state.", "The crystal's relaxation began in space group C2/m with 10 atoms in the primitive cell, and didn't keep that symmetry.", "Another structure of this formula, one from the Materials Project in space group R3m, lies 33 meV per atom below the crystal."]}, "run_times": {"this_property": ["Our DFT code, r²SCAN+U+rVV10 single point with density of states (20 atoms, 80 k-points, 720-point k-mesh for the density of states, spin-polarised): 2.0 min on 16 vCPUs (AMD EPYC)."]}}